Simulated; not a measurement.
{"formula": "Cu2P7", "space_group": "C2/m", "property": "point defect", "of": {"defect": "As on P's site", "site": ["P", "8j", 0.1195, 0.3425, 0.1692]}, "method": {"name": "r²SCAN supercell at one k-point, searched from several starting structures in PBEsol, corrected for its size, and set against HSE06's band edges", "program": "VASP 6.6.1, with our DFT code for the band edges and the permittivity, and pydefect 0.10.1 for the correction"}, "notes": ["An electron that might trap itself beside it wasn't sought. Only the nearest neighbours are listed, so longer bonds may be left out."], "structure": {"cell": {"a": 12.646, "b": 7.243, "c": 14.646, "beta": 107.51}, "sites": [["Cu", "4i", 0.0337, 0, 0.3557], ["Cu", "4i", 0.1562, 0, 0.9669], ["Cu", "4i", 0.2813, 0, 0.5732], ["Cu", "4i", 0.3809, 0, 0.2061], ["P", "4i", 0.1042, 0, 0.796], ["P", "4i", 0.2233, 0, 0.4074], ["P", "4i", 0.3462, 0, 0.0442], ["P", "4i", 0.472, 0, 0.6445], ["P", "8j", 0.0192, 0.2538, 0.5781], ["P", "8j", 0.0924, 0.2646, 0.0181], ["P", "8j", 0.1195, 0.3425, 0.1692], ["P", "8j", 0.2017, 0.2422, 0.6225], ["P", "8j", 0.2053, 0.2346, 0.7758]], "relaxed_in": "r²SCAN", "starting_structure": "a calculated one from the Materials Project"}, "values": {"host_band_gap_eV": 1.29, "stable_charges": [0], "transition_levels": [], "formation_energy_with_fermi_level_at_valence_band_top_eV": {"0": -0.02}, "formation_energy_with_fermi_level_in_mid_gap_eV": -0.02, "growth_for_these_energies": {"favours_the_defect": "most", "chemical_potentials_from_elements_at_0_K_eV": {"As": 0.0, "P": -0.12}, "in_equilibrium_with": ["elemental As", "solid CuP₂ from the Materials Project"]}}, "ground_state": {"method": "r²SCAN", "program": "our DFT code", "energy_above_hull_meV_per_atom": 0, "magnetic_order": "none"}, "notes_on_the_results": {"notes": ["Charges from +2 to −2 were calculated, in a supercell of 108 atoms whose images lie 12.6 Å apart. There, at one mean-value k-point, away from Γ, VASP relaxed 15 defect structures with PBEsol, and then, with r²SCAN, the best at each charge that the defect held. A relaxation stops, often at its first step in the second functional, once it is predicted to gain under 4 meV more in the first or 8 meV in the second, and that gain is counted. One that runs out of steps may have up to 50 meV left. The size correction (after Kumagai and Oba) uses a static permittivity of 12.8 to 13.3 by axis. Of three sites it is on the one that is lowest at a charge of 0, by 0.30 and 0.34 eV in PBEsol. Its other charges were started only there, and on another site its levels may differ. Of the nine sites that P has, only three were calculated.", "Aligned by the mean electrostatic potential, HSE06's valence-band top lies 0.43 eV below r²SCAN's, and its conduction-band bottom 0.04 eV above r²SCAN's, whose gap is 0.82 eV with the supercell's settings. Unless it is said below, a deep level stays put while those edges move, so its depth changes by that edge's shift.", "The defect is neutral at every Fermi level, with no level in the gap.", "At a charge of 0, it has 3 P at 2.32 to 2.41 Å, where P had 3 P at 2.19 to 2.28 Å.", "When neutral it costs about nothing, so it mixes freely with the host.", "The remaining notes are on the crystal's structure and ground state.", "At its size, the gap in r²SCAN is typically 20 to 40% too narrow, by our tests, and can be under half the real one."], "on_the_method": {"known_error": "This sort of defect wasn't checked systematically, but donors' levels deeper than 0.1 eV were 0.4 eV from measured ones on average, and anion vacancies' 0.6 eV; formation energies were 0.5 eV off for Schottky and Frenkel pairs, nearly all in halides, and a like calculation of neutral oxygen vacancies was 0.8 eV off."}}, "run_times": {"this_property": ["Our DFT code, r²SCAN single point (36 atoms, 15 k-points): 27 s on 4 vCPUs (Intel Xeon Platinum 8223CL).", "Our DFT code, HSE06 single point with band energies (36 atoms, 30 k-points, bands at 1 k-point): 8.2 min on 32 vCPUs (Intel Xeon).", "Our DFT code, r²SCAN single point with band energies (36 atoms, 32 k-points, bands at 4 k-points): 19 s on 4 vCPUs (AMD EPYC 9R45).", "Our DFT code, r²SCAN DFPT Γ-point phonons, permittivity and Born charges with their ground state (36 atoms, 64 k-points, further k-points of its own for the field's response): 10 min on 16 vCPUs (Intel Xeon 6975P-C).", "pydefect, finite-size charge corrections, 11 runs: 2 to 3 s each on 4 vCPUs, summing to 26 s.", "Its runs, timed or not, include those on the perfect crystal, and any on an element, but not those behind its hull of competing phases."]}}